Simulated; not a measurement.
{"formula": "MnCo2GaN", "space_group": "P4/mmm", "property": "orbital make-up of the electronic states", "method": {"name": "r²SCAN, with Löwdin's projections of the states", "program": "our DFT code", "known_error": "In our tests on 61 crystals, our DFT code and VASP agreed within 0.05 eV on a centre and 1 point on a share nine times in ten, but another choice of orbitals often changes a share by 10 to 60% of itself, and typically moves a centre by 0.1 eV, or by 0.3 for an early metal's d and 0.7 for a metal's p."}, "notes": ["Our DFT code projects the states on free atoms' orbitals, made orthogonal by Löwdin's method, and our own script averages over energy, so counts and shares are approximate.", "A shell's centre is the mean energy of the middle 80% of its filled states, over all its element's atoms, and its marks are the means around their 10% and 90% points. Its count includes its share of the bonds, so a formally empty shell has one too.", "What a shell has below the lowest energy that is counted, as in the 2s bands of N, O and F, is left out, so its count can be short.", "Energies are from the Fermi level, and states are counted down to −12 eV, or −17 for Ga 4s. A shell may have gaps between its marks, so its centre is a mean and needn't be a level. Weight in a distant band can pull a mark far out, and the centre too.", "Densities of states are of both spins, and are converged to about 5%, except beside narrow peaks and in dips. Those at the Fermi level are averaged over about 0.1 eV, so beside a steep edge they take in its tail.", "The rest of the states lies in shells that aren't named, such as most elements' outer s, or in no orbital, as between the atoms. Most metals' empty p shells aren't projected on, so their neighbours' counts and shares take in part of that weight.", "The remaining notes are on the crystal's structure and ground state.", "r²SCAN can give a metal moments that are too large, or that the real one lacks, and can choose the wrong order.", "r²SCAN puts the magnetic metals Cr, Fe and Co too low in energy beside many of their compounds, so this crystal's energy above the hull may be too high."], "caution": "The crystal's structure or ground state is in some doubt; see the notes after the results.", "structure": {"cell": {"a": 3.769, "c": 3.836}, "sites": [["Mn", "1a", 0, 0, 0], ["Co", "2e", 0, 0.5, 0.5], ["Ga", "1c", 0.5, 0.5, 0], ["N", "1b", 0, 0, 0.5]], "relaxed_in": "r²SCAN", "starting_structure": "a calculated one from the Alexandria database"}, "values": {"filled_shells": {"Mn 3d": {"electrons_per_atom": 5.6, "centre_eV": -3.0, "lower_mark_eV": -6.1, "upper_mark_eV": -0.9}, "Co 3d": {"electrons_per_atom": 7.8, "centre_eV": -2.2, "lower_mark_eV": -5.2, "upper_mark_eV": -0.7}, "Ga 4s": {"electrons_per_atom": 1.3, "centre_eV": -7.91, "lower_mark_eV": -9.5, "upper_mark_eV": -4.8}, "Ga 4p": {"electrons_per_atom": 2.5, "centre_eV": -3.93, "lower_mark_eV": -7.2, "upper_mark_eV": -1.8}, "N 2p": {"electrons_per_atom": 4.3, "centre_eV": -6.92, "lower_mark_eV": -8.8, "upper_mark_eV": -3.3}}, "states_at_the_fermi_level_per_eV_per_atom": 0.52, "mean_states_per_eV_per_atom_in_ranges_from_the_fermi_level": {"−1.5 to 0 eV": 0.92, "−0.3 to 0 eV": 0.53, "0 to 0.3 eV": 0.42, "0 to 1.5 eV": 0.58}, "shares_at_the_fermi_level_percent": {"Co 3d": 63, "Mn 3d": 19, "Ga 4p": 6, "N 2p": 5, "Ga 4s": 3, "the rest": 5}, "states_at_the_fermi_level_per_eV_per_atom_of_its_element": {"Mn 3d": 0.49, "Co 3d": 0.82, "Ga 4s": 0.069, "Ga 4p": 0.15, "N 2p": 0.13}}, "ground_state": {"method": "r²SCAN", "program": "our DFT code", "energy_above_hull_meV_per_atom": 172, "magnetic_order": "ferromagnetic", "kind_of_order_is_decided_in_this_method": false}, "notes_on_the_results": {"notes": ["Within 1.5 eV of the Fermi level the density of states, per eV and atom and averaged over about 0.1 eV, is highest (1.58) at −1.00 eV. It stays above half of that from −2.33 to −0.58 eV, which reaches beyond those 1.5 eV. Within 1.5 eV of the Fermi level it is lowest (0.22) at +1.35 eV.", "The remaining notes are on the crystal's structure and ground state.", "The magnetic order is undecided, since the lowest states are too close to rank with confidence."]}, "run_times": {"this_property": ["Our DFT code, r²SCAN single point with density of states (5 atoms, 900 k-points, 17×17×17 k-mesh for the density of states, spin-polarised): 21 s on 16 vCPUs (AMD EPYC)."]}}